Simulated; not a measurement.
{"formula": "WMoS4", "space_group": "Cmm2", "property": "point defect", "of": {"defect": "S on Mo's site"}, "method": {"name": "HSE06 supercell at one k-point, with the atoms held where r²SCAN+rVV10 left them after a search in PBEsol, and corrected for its size", "program": "VASP 6.6.1, with our DFT code for the band gap and the permittivities, and pydefect 0.10.1 for the correction", "known_error": "This sort of defect wasn't checked systematically, but donors' levels deeper than 0.1 eV were 0.3 eV from measured ones on average, and anion vacancies' 0.5 eV."}, "notes": ["Charges from +2 to −2 were calculated, in a supercell of 48 atoms whose images lie 9.6 Å apart. There, at one mean-value k-point, away from Γ, VASP relaxed 17 defect structures with PBEsol, and then, with r²SCAN+rVV10, the best at each charge that the defect held. A relaxation stops, often at its first step in the second functional, once it is predicted to gain under 4 meV more in the first or 8 meV in the second, and that gain is counted. One that runs out of steps may have up to 50 meV left. The size correction (after Kumagai and Oba) uses a static permittivity of 5.3 to 14.0 by axis.", "Only the nearest neighbours are listed, so longer bonds may be left out."], "caution": "Some of these results are doubtful; see the notes after them.", "values": {"host_band_gap_eV": 1.53, "stable_charges": [0, -1, -2], "transition_levels": [{"charges": "0/-1", "above_valence_band_eV": 0.78, "below_conduction_band_eV": 0.75}, {"charges": "-1/-2", "above_valence_band_eV": 1.35, "below_conduction_band_eV": 0.18}]}, "structure": {"cell": {"a": 3.179, "b": 12.644, "c": 5.488}, "sites": [["W", "2a", 0, 0, 0], ["Mo", "2b", 0, 0.5, 0.4978], ["S", "4e", 0, 0.1233, 0.3318], ["S", "4e", 0, 0.3769, 0.833]], "relaxed_in": "r²SCAN+rVV10", "starting_structure": "a calculated one from the Open Quantum Materials Database"}, "ground_state": {"method": "r²SCAN+rVV10", "program": "our DFT code", "energy_above_hull_meV_per_atom": 3, "magnetic_order": "none"}, "notes_on_the_results": {"notes": ["VASP then ran HSE06 on five of the defect's structures and on the perfect cell, with the atoms held. Those are the states that were stable in r²SCAN or might become so, and the hybrid hasn't tested any other charge. The valence-band top is the perfect cell's highest level, moved by r²SCAN's step from its k-point to the true top, and the gap of 1.5 eV is HSE06's by our DFT code. These values leave out spin–orbit coupling, which narrows the ground state's gap by 0.05 eV.", "As the Fermi level rises through the gap, the defect's charge goes from 0 to −1, then −2. (0/−1) lies 0.78 eV above the valence-band top and 0.75 eV below the conduction-band bottom. (−1/−2) lies 1.35 eV above the valence-band top and 0.18 eV below the conduction-band bottom. No positive state was found to be stable in the gap (though +1 misses by under 0.01 eV).", "Counting from the valence-band top, the study from r²SCAN+rVV10's energies, in the same gap, has (0/−1) at 0.78 eV; (−1/−2) at 1.30 eV.", "At a charge of 0, it has 4 S at 2.29 to 2.32 Å, 1 Mo at 2.61 Å and 1 W at 2.62 Å, where Mo had 6 S at 2.41 Å (of which 2 S are now 3.09 Å away), and lies 0.8 Å off the site. At a charge of −1, with one unpaired electron and 59% of the atoms' spin on two Mo, it has 4 S at 2.29 to 2.33 Å and 2 W at 2.63 Å, where Mo had 6 S at 2.41 Å (of which 2 S are now 3.01 to 3.07 Å away), and lies 0.7 Å off the site. At a charge of −2, it has 4 S at 2.29 to 2.34 Å and 2 W at 2.64 Å, where Mo had 6 S at 2.41 Å (of which 2 S are now 2.99 to 3.07 Å away), and lies 0.7 Å off the site.", "That near the conduction-band bottom, and at so high a charge, (−1/−2) may not lie in the gap at all, given the error of the correction for the cell's size.", "The remaining notes are on the crystal's structure and ground state.", "At its size, the gap in r²SCAN+rVV10 is typically 20 to 40% too narrow, by our tests, and can be under half the real one."]}, "run_times": {"this_property": ["Our DFT code, r²SCAN single point, 2 runs (6 atoms): 5 s (120 k-points) and 9 s (360 k-points) on 4 vCPUs (AMD EPYC).", "Our DFT code, r²SCAN single point with band energies, 4 runs (6 atoms): from 6 s (120 k-points, bands at 35 k-points) to 8 s (162 k-points, bands at 4 k-points) on 4 vCPUs (AMD EPYC), summing to 30 s.", "Our DFT code, HSE06 single point with band energies (6 atoms, 162 k-points, bands at 3 k-points): 60 s on 16 vCPUs (AMD EPYC).", "Our DFT code, r²SCAN DFPT Γ-point phonons, permittivity and Born charges with their ground state (6 atoms, 160 k-points, further k-points of its own for the field's response): 25 s on 16 vCPUs (AMD EPYC).", "pydefect, finite-size charge corrections, 20 runs: 2 to 4 s each on 4 vCPUs (AMD EPYC), summing to 58 s.", "Its runs, timed or not, include those on the perfect crystal, and the semilocal search for the defect's structures."]}}